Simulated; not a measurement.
{"formula": "Cs3NaZn2Sn2", "space_group": "Pm", "property": "electric field gradients and quadrupole couplings", "method": {"name": "r²SCAN", "program": "dft", "known_error": "In our tests on 74 crystals, 83 quadrupole couplings of various elements lay typically 10% from the measured ones, and within 25% four times in five, though small ones can be far off."}, "notes": ["The gradients are for atoms at rest. Vzz is the tensor's principal value of largest size. A coupling is the size of eQVzz/h, for the isotope's tabulated quadrupole moment Q (Stone, IAEA, INDC(NDS)-0833, 2021). A site's number counts its element's sites in the structure's order.", "Spin–orbit coupling is left out, which can move the gradients at and beside Sn. In our tests it moved some heavy elements' by next to nothing, and Bi's in Bi₂Se₃ by over half."], "caution": "Some of these results are doubtful; see the notes after them.", "structure": {"cell": {"a": 6.888, "b": 6.237, "c": 7.807, "beta": 105.14}, "sites": [["Cs", "1a", 0, 0, 0], ["Cs", "1a", 0.3725, 0, 0.6992], ["Cs", "1b", 0.1301, 0.5, 0.3613], ["Na", "1b", 0.7363, 0.5, 0.6507], ["Zn", "2c", 0.5912, 0.2322, 0.2186], ["Sn", "1a", 0.8052, 0, 0.4728], ["Sn", "1b", 0.4516, 0.5, 0.9635]], "relaxed_in": "r²SCAN", "starting_structure": "a calculated one from the Open Quantum Materials Database"}, "values": {"sites": {"Cs1": {"Vzz_1e21_V_per_m2": -3.98, "asymmetry": 0.36, "isotope": "133Cs", "quadrupole_coupling_size_MHz": 0.33, "highest_NQR_line_MHz": 0.07}, "Cs2": {"Vzz_1e21_V_per_m2": 2.21, "asymmetry": 0.83, "isotope": "133Cs", "quadrupole_coupling_size_MHz": 0.183, "highest_NQR_line_MHz": 0.036}, "Cs3": {"Vzz_1e21_V_per_m2": -7.57, "asymmetry": 0.31, "isotope": "133Cs", "quadrupole_coupling_size_MHz": 0.628, "highest_NQR_line_MHz": 0.133}, "Na": {"Vzz_1e21_V_per_m2": 1.12, "asymmetry": 0.08, "Vzz_axis": "at 89° to its shortest bond (to Sn)", "isotope": "23Na", "quadrupole_coupling_size_MHz": 2.81, "highest_NQR_line_MHz": 1.4}, "Zn": {"Vzz_1e21_V_per_m2": -12.7, "asymmetry": 0.21, "isotope": "67Zn", "quadrupole_coupling_size_MHz": 37.4, "highest_NQR_line_MHz": 11.1}, "Sn1": {"Vzz_1e21_V_per_m2": -2.81, "asymmetry": 0.68}, "Sn2": {"Vzz_1e21_V_per_m2": -2.54, "asymmetry": 0.98}}}, "ground_state": {"method": "r²SCAN", "program": "dft", "energy_above_hull_meV_per_atom": 46, "magnetic_order": "none"}, "notes_on_the_results": {"notes": ["Where the asymmetry is near 1, Vzz's sign and axis say little.", "The remaining notes are on the crystal's structure and ground state.", "The crystal's relaxation moved far from the starting structure.", "In r²SCAN, a gap as narrow as this crystal's is often half the real one, or less."]}, "run_times": {"this_property": ["r²SCAN single point with electric field gradients (8 atoms, 120 k-points): 49 s on 4 vCPUs (Intel Xeon)."]}}